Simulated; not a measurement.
{"formula": "Li2InRhO4", "space_group": "P2/m", "property": "electric field gradients and quadrupole couplings", "method": {"name": "r²SCAN", "program": "dft", "known_error": "In our tests on 74 crystals, 83 quadrupole couplings of various elements lay typically 10% from the measured ones, and within 25% four times in five, though small ones can be far off."}, "notes": ["The gradients are for atoms at rest. Vzz is the tensor's principal value of largest size. A coupling is the size of eQVzz/h, for the isotope's tabulated quadrupole moment Q (Stone, IAEA, INDC(NDS)-0833, 2021). A site's number counts its element's sites in the structure's order.", "Spin–orbit coupling is left out, which can move the gradients at and beside In. In our tests it moved some heavy elements' by next to nothing, and Bi's in Bi₂Se₃ by over half.", "The remaining notes are on the crystal's structure and ground state.", "The gap of an oxide of Zn, Cd, In or tetravalent Sn in r²SCAN is often half the real one."], "caution": "Some of these results are doubtful; see the notes after them.", "structure": {"cell": {"a": 5.187, "b": 3.117, "c": 5.305, "beta": 109.64}, "sites": [["Li", "1a", 0, 0, 0], ["Li", "1f", 0, 0.5, 0.5], ["In", "1e", 0.5, 0.5, 0], ["Rh", "1g", 0.5, 0, 0.5], ["O", "2m", 0.2581, 0, 0.7463], ["O", "2n", 0.2684, 0.5, 0.2735]], "relaxed_in": "r²SCAN", "starting_structure": "a calculated one from the Alexandria database"}, "values": {"sites": {"Li1": {"Vzz_1e21_V_per_m2": -0.111, "asymmetry": 0.92, "isotope": "7Li", "quadrupole_coupling_size_MHz": 0.107, "highest_NQR_line_MHz": 0.061}, "Li2": {"Vzz_1e21_V_per_m2": 0.097, "asymmetry": 0.13, "isotope": "7Li", "quadrupole_coupling_size_MHz": 0.094, "highest_NQR_line_MHz": 0.047}, "In": {"Vzz_1e21_V_per_m2": 3.97, "asymmetry": 0.09, "Vzz_axis": "along a", "isotope": "115In", "quadrupole_coupling_size_MHz": 74.0, "highest_NQR_line_MHz": 12.3}, "Rh": {"Vzz_1e21_V_per_m2": -2.64, "asymmetry": 0.05}, "O1": {"Vzz_1e21_V_per_m2": 5.05, "asymmetry": 0.37, "isotope": "17O", "quadrupole_coupling_size_MHz": 3.12, "highest_NQR_line_MHz": 0.914}, "O2": {"Vzz_1e21_V_per_m2": -5.59, "asymmetry": 0.63, "isotope": "17O", "quadrupole_coupling_size_MHz": 3.46, "highest_NQR_line_MHz": 0.973}}}, "ground_state": {"method": "r²SCAN", "program": "dft", "energy_above_hull_meV_per_atom": 24, "magnetic_order": "none"}, "notes_on_the_results": {"notes": ["By Löwdin's projections, In's p orbital along the axis of Vzz holds 0.42 electrons, and the two across it 0.43 each on average. These counts move charge from anions to cations, so they compare only between sites with like neighbours, and to about 0.03 electron. In our tests an imbalance of under 0.2 electron followed the gradient poorly.", "Where the asymmetry is near 1, Vzz's sign and axis say little."]}, "run_times": {"this_property": ["r²SCAN single point with electric field gradients (8 atoms, 432 k-points): 16 s on 4 vCPUs (Intel Xeon).", "r²SCAN single point (8 atoms, 432 k-points): 20 s on 4 vCPUs (Intel Xeon).", "Together these used 2.4 vCPU-minutes."]}}